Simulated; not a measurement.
{"formula": "Sn4BiSbTe2", "space_group": "P2/m", "property": "optical response and colour of a metal", "method": {"name": "r²SCAN+rVV10", "program": "dft", "known_error": "In our tests on 21 metals, its reflectance near 633 nm missed the measured one by 4 percentage points in the median, but by 19 to 28 in copper, TiN and AuAl₂, and in an earlier test by 38 in VN."}, "notes": ["The spectrum is that of independent particles, without local fields or spin–orbit coupling. The free electrons' damping isn't calculated, but taken as 0.1 eV. The transitions between bands are smeared by 0.1 eV, and their lifetimes, which would smooth peaks and dips, are left out.", "A reflectance is a flat surface's at normal incidence, and the colour is that of its mirror reflection in daylight. They and ε are means over polarisations. The film is free-standing and has that mean ε, and the sunlight is AM1.5G. The sphere is far smaller than the wavelength, and a value for a range is a mean over photon energy. The dip is the lowest clear local minimum from 390 to 750 nm, and its place is only rough.", "The lowest plasmon is taken as the first energy at which ε₁ rises through zero with an ε₂ under 2, or under 5 if that zero is sharp. The strongest peak of energy loss can lie far higher."], "values": {"unscreened_plasma_energy_of_free_electrons_eV": 6.69, "least_unscreened_plasma_energy_over_polarisations_eV": 6.18, "polarisation_of_plasmon_and_onset": "in the direction in which the crystal conducts best", "lowest_plasmon_eV": 5.15, "interband_onset_eV": null, "reflectance_percent": {"450 nm": 81, "550 nm": 78, "633 nm": 73, "650 nm": 73}, "permittivity_at_633_nm": {"ε1": -20, "ε2": 34}, "dip_in_reflectance": {"wavelength_nm": 660, "reflectance_percent": 73}, "interband_ε2": {"0.5 eV": 10, "0.75 eV": 6.8, "1 eV": 35, "1.25 eV": 89, "1.5 eV": 48, "2 eV": 33, "3 eV": 8.1, "5 eV": 1.9}, "plasmonic_quality_−ε1/ε2_at_633_nm": 0.61, "colour_CIELAB": {"L*": 90, "a*": -1, "b*": -3, "C*": 3}, "sunlight_absorbed_by_an_opaque_piece_percent": 23, "daylight_through_a_10_nm_film_percent": 12, "width_of_hyperbolic_range_eV": 0.0, "absorption_of_a_small_sphere_in_water_um2_per_um3": {"400 to 700 nm": 7.4, "700 to 1350 nm": 2.3}, "mean_interband_ε2_from_800_to_2500_nm": 41}, "structure": {"cell": {"a": 7.658, "b": 4.343, "c": 7.719, "beta": 109.2}, "sites": [["Sn", "2m", 0.2566, 0, 0.7606], ["Sn", "2n", 0.253, 0.5, 0.242], ["Bi", "1a", 0, 0, 0], ["Sb", "1e", 0.5, 0.5, 0], ["Te", "1f", 0, 0.5, 0.5], ["Te", "1g", 0.5, 0, 0.5]], "relaxed_in": "r²SCAN+rVV10", "starting_structure": "a calculated one from the Alexandria database"}, "ground_state": {"method": "r²SCAN+rVV10", "program": "dft", "energy_above_hull_meV_per_atom": 63, "magnetic_order": "none"}, "notes_on_the_results": {"notes": ["The free electrons' plasma energy is 6.69 eV (7.1 along b, 6.7 at 37° from a and 6.2 at 18° from c). The plasmon is given for light polarised in the direction in which the crystal conducts best. That polarisation's ε₁ first rises through zero at 0.98 eV, but with an ε₂ of 32 that is too damped to count as a plasmon. The lowest zero that is sharp, or has little loss, is the plasmon at 5.15 eV.", "Up to 8 eV, the mean ε₂ of the transitions between bands has local peaks of 90 at 1.2 eV, 5.0 at 5.5 eV and 6.1 at 6.4 eV. For light polarised in the direction in which the crystal conducts best, the ε₂ of the transitions between bands is already over 1 at 0.3 eV, the lowest energy that is looked at, so no onset is given. A clear window, in which it stays under 1 just above the plasmon, is looked for only where the plasmon lies under 5 eV.", "At 633 nm, depending on the polarisation, the reflectance runs from 72 to 75%, a contrast of 3 points.", "Between 0.5 and 5 eV, a small sphere of it in water absorbs with its most prominent peak at 4.70 eV, where its cross-section for each volume is 255 μm² per μm³ and ε is −3.4 + 1.8i for the polarisation that absorbs most. The sphere's plasmon needs ε₁ near −3.5 and a small ε₂.", "From 5.99 eV to 6.27 eV, ε₁ is negative for one polarisation and positive for another, and that is the widest of several such stretches. But to count as hyperbolic it has to be larger in size than ε₂ in both, and no such range is 0.05 eV wide. Within that stretch it comes nearest at 6.08 eV, where ε is −0.72 + 3.9i nearly perpendicular to the ab plane and 0.65 + 5.4i along b."]}, "run_times": {"this_property": ["r²SCAN+rVV10 single point with independent-particle optics (8 atoms, 250 k-points, 126 bands, k·p interpolation between the k-points): 61 s on 16 vCPUs (AMD EPYC)."]}}